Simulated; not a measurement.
{"formula": "CsBaTiF6", "space_group": "Imma", "property": "refractive index and optical absorption", "method": {"name": "r²SCAN+U by independent particles, moved to HSE06's gap, without excitons, local fields, phonons or spin–orbit coupling", "program": "dft", "known_error": "We have no test on magnets, and in our tests on 54 other crystals with direct gaps over 1.2 eV, it missed the refractive index measured below the gap by 3% on average."}, "notes": ["In a magnet one shift for all transitions is crude, and those within an ion's own shell, which colour many such crystals, are missing.", "The onsets share the error of HSE06's gap. In our tests on 44 magnetic insulators of 3d metals, HSE06 missed the measured gap, mostly an edge of absorption, by 0.7 eV on average, and was usually too wide.", "Coordinates of k are in the reciprocal axes of the conventional cell.", "The remaining notes are on the crystal's structure and ground state.", "In our tests on five chlorides and bromides, the gap in r²SCAN with a U was up to 1.5 eV too narrow. We have tested no fluoride, whose gap may be several eV too narrow.", "r²SCAN+U can choose the wrong magnetic order, or give one to a crystal that really has none.", "A U can give moments to a compound with one d electron that really has none, as it does the metal SrVO₃, and VO₂, whose ions really pair."], "caution": "The crystal's structure or ground state is in some doubt; see the notes after the results.", "values": {"refractive_index_at_long_wavelengths": 1.49, "electronic_permittivity": 2.23, "refractive_index_at_589_nm": 1.5, "refractive_index_at_589_nm_by_polarisation": {"along a": 1.48, "along b": 1.51, "along c": 1.51}, "birefringence_at_long_wavelengths": 0.026, "birefringence_at_589_nm": 0.027, "abbe_number": 72, "onset_of_direct_absorption_at_1_per_μm_eV": 7.66, "onset_above_band_gap_eV": 4.48, "onset_of_direct_absorption_at_10_per_μm_eV": 8.0, "direct_absorption_at_589_nm_per_μm": 0, "efficiency_of_an_ideal_solar_cell_0.5_μm_thick_by_direct_absorption_percent": 0.2}, "structure": {"cell": {"a": 7.743, "b": 8.514, "c": 10.591}, "sites": [["Cs", "4e", 0, 0.25, 0.5936], ["Ba", "4a", 0, 0, 0], ["Ti", "4c", 0.25, 0.25, 0.25], ["F", "4e", 0, 0.25, 0.1841], ["F", "4e", 0, 0.25, 0.8729], ["F", "16j", 0.2131, 0.0847, 0.3746]], "relaxed_in": "r²SCAN+U (U = 1.4 eV on Ti)", "starting_structure": "a calculated one from the Alexandria database"}, "ground_state": {"method": "r²SCAN+U", "program": "dft", "energy_above_hull_meV_per_atom": 37, "magnetic_order": "ferromagnetic", "kind_of_order_is_decided_in_this_method": false}, "notes_on_the_results": {"notes": ["Every transition is moved up by 1.25 eV, which makes the least direct gap 3.19 eV, as in HSE06. That is also its band gap, to within 0.02 eV.", "The transition across r²SCAN+U's least direct gap, at the zone-boundary point k = (0, 0, 1), is forbidden or nearly so: its Kane energy 2|p|²/m is under 0.01 eV. No transition at that point up to 3.0 eV higher has a mean Kane energy of 1 eV.", "Direct absorption that is under 1 per μm, but can still matter in a thick piece, begins at the least direct gap of 3.19 eV.", "Some polarisation reaches 1 per μm at 3.48 eV, and each has done so by 7.68 eV. But they don't all reach it at once until 7.88 eV. By axis, it is first reached at 3.48 eV along a, 7.67 eV along b and 7.64 eV along c.", "Up to 10 eV, the mean ε₂, smoothed by 0.1 eV, has peaks of 0.81 at 8.3 eV and 0.90 at 8.9 eV.", "Sunlight (AM1.5G) offers 1.1 mA/cm² above the band gap of 3.18 eV, of which a film 500 nm thick on a mirror, with no reflection at its front, absorbs 0.1. With only the radiative loss of a perfect absorber with that gap, a film's efficiency would be 0.2%.", "The remaining notes are on the crystal's structure and ground state.", "The magnetic order is undecided, since the lowest states are too close to rank with confidence."]}, "run_times": {"this_property": ["HSE06 single point with band energies (18 atoms, 3×3×3 k-mesh, bands at 5 k-points, spin-polarised): 40 s on 16 vCPUs (Intel Xeon).", "r²SCAN+U single point with independent-particle optics (18 atoms, 128 k-points, 162 bands, k·p interpolation between the k-points, spin-polarised): 71 s on 16 vCPUs (Intel Xeon).", "r²SCAN+U single point with independent-particle optics (18 atoms, 128 k-points, 1 k-point for the optics, 49 empty bands, spin-polarised): 61 s on 16 vCPUs (Intel Xeon).", "Together these used 46 vCPU-minutes."]}}